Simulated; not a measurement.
{"formula": "BaSrNbWO6", "space_group": "F-43m", "property": "a calculation that gave no result", "of": {"calculation": "magnetocrystalline anisotropy", "settings": {"functional": "r2SCAN", "self-consistent": false}}, "method": {"name": "magnetocrystalline anisotropy, for the crystal as relaxed in r²SCAN+U (U = 3 eV on W)", "program": "dft"}, "notes": ["The remaining notes are on the crystal's structure and ground state.", "The gap in r²SCAN+U may be too narrow, but a U on Mo or W can also open a gap in a crystal that is really a metal.", "The magnetic orders were compared without spin–orbit coupling, which is strong on W, and can change which is lowest.", "r²SCAN+U can choose the wrong magnetic order, or give one to a crystal that really has none."], "caution": "The crystal's structure or ground state is in some doubt; see the notes after the results.", "structure": {"cell": {"a": 8.157}, "sites": [["Ba", "4a", 0, 0, 0], ["Sr", "4b", 0.5, 0.5, 0.5], ["Nb", "4c", 0.25, 0.25, 0.25], ["W", "4d", 0.75, 0.75, 0.75], ["O", "24g", 0.0058, 0.25, 0.25]], "relaxed_in": "r²SCAN+U (U = 3 eV on W)", "starting_structure": "a calculated one from the Materials Project"}, "ground_state": {"method": "r²SCAN+U", "program": "dft", "energy_above_hull_meV_per_atom": 55, "magnetic_order": "antiferromagnetic"}, "notes_on_the_results": {"notes": ["The anisotropy is not settled, since r²SCAN loses the gap that the crystal has in its ground state; and since the spins' response to spin–orbit coupling could not be solved in second variation. The finest k-mesh has 245 points, with a smearing of 0.1 eV.", "The remaining notes are on the crystal's structure and ground state.", "The lowest calculated mixture of competing phases rests on the fitted energy of W, with which that metal's compounds are usually off by 0.1 eV for each of its atoms, and seldom by over 0.3. Alloys and other metal-rich compounds of W are left out in r²SCAN+U, and one of them might lower the mixture."]}, "run_times": {"this_calculation": ["r²SCAN single point with force-theorem magnetic anisotropy, stopped by an error (20 atoms, 64 k-points, spin-polarised): 70 s on 16 vCPUs (AMD EPYC).", "r²SCAN single point, 2 runs (20 atoms, 64 k-points, spin-polarised): 75 to 80 s each on 4 vCPUs (AMD EPYC).", "r²SCAN single point, 2 runs (20 atoms, 245 k-points, spin-polarised): 43 to 44 s each on 16 vCPUs (AMD EPYC).", "pymatgen, Ewald sums of magnetic dipoles: 1 s on 4 vCPUs (AMD EPYC).", "Together these used 52 vCPU-minutes."]}}